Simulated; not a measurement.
{"formula": "MoN", "space_group": "P6_3mc", "property": "plasma frequency and Fermi velocity", "method": {"name": "r²SCAN", "program": "The DFT code and BoltzTraP2 26.3.1", "known_error": "In our tests on 28 metals, its plasma frequencies missed the measured ones by 13% in the median and were mostly too high, most of all in the magnets Fe and FeSn, at 1.7 and 2.6 times the measured."}, "notes": ["BoltzTraP2 interpolated the bands from 133 irreducible k-points. The sums over the Fermi surface are at 300 K, without spin–orbit coupling. The plasma frequency is Drude's, unscreened. All electrons are taken to have one mean free path λ, which isn't calculated. Correlations that make electrons heavier are left out."], "values": {"plasma_frequency_eV": 3.37, "rms_fermi_velocity_1e5_m_per_s": 3.7, "resistivity_times_mean_free_path_1e-16_ohm_m2": 17.9, "lowest_plasma_frequency_eV": 3.25, "highest_plasma_frequency_eV": 3.6, "resistivity_times_mean_free_path_along_best_axis_1e-16_ohm_m2": 17.6, "resistivity_times_mean_free_path_along_worst_axis_1e-16_ohm_m2": 18.6}, "structure": {"cell": {"a": 5.737, "c": 5.638}, "sites": [["Mo", "2a", 0, 0, 0], ["Mo", "6c", 0.4858, 0.5142, 0.0066], ["N", "2b", "1/3", "2/3", 0.7312], ["N", "6c", 0.1665, 0.8335, 0.2628]], "relaxed_in": "r²SCAN", "starting_structure": "a measured one from the Crystallography Open Database"}, "ground_state": {"method": "r²SCAN", "program": "dft", "energy_above_hull_meV_per_atom": 33, "magnetic_order": "none"}, "notes_on_the_results": {"notes": ["The plasma frequency is 3.25 eV in the ab plane and 3.60 along c, with a root mean square of 3.37.", "The resistivity times λ is 17.6 × 10⁻¹⁶ Ω m² in the ab plane and 18.6 along c, with a harmonic mean of 17.9."]}, "run_times": {"this_property": ["r²SCAN single point with band energies (16 atoms, 7×7×7 k-mesh, bands at 50 k-points): 21 s on 4 vCPUs (AMD EPYC).", "r²SCAN single point with band energies, 2 runs (16 atoms, 7×7×7 k-mesh): 18 s (bands at 133 k-points) and 41 s (bands at 320 k-points) on 16 vCPUs.", "BoltzTraP2, band interpolation and Boltzmann transport, 2 runs (16 atoms, 7 bands): 4 s (50 irreducible k-points) and 5 s (133 irreducible k-points) on 4 vCPUs (AMD EPYC).", "Together these used 18 vCPU-minutes."]}}